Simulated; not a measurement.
{"formula": "Mg3Sb2", "space_group": "P-3m1", "property": "relaxed structure and ground state", "method": {"name": "HSEsol", "program": "dft", "in_general": "The crystal is relaxed with density functional theory in a plane-wave PAW code, using HSEsol, a hybrid of PBEsol with a quarter of exact exchange at short range, with spin. DFT starts from a learned potential's guess (PET-MAD or PET-OMat) where that lies near the starting structure, and from the starting structure too where the guess goes far. A few collinear magnetic orders are tried wherever a moment survives, and the relaxation keeps the starting symmetry unless such an order lowers it. All this is at 0 K, for perfectly ordered crystals, without zero-point energy, spin–orbit coupling, a Hubbard U or long-range dispersion forces. Here r²SCAN relaxes each crystal first and searches its magnetic orders. HSEsol then relaxes it again on a coarser k-mesh, and its energy is corrected to the usual mesh by the change that r²SCAN shows between the two. In HSE06, where we tested it, that leaves an error of about 2 meV per atom in an insulator, and up to 20 in a metal. Where both functionals give a crystal no moments and a gap of over 0.15 eV, and r²SCAN shows that the coarser mesh displaces its structure, that is corrected in the same way.", "caveats": ["HSEsol keeps HSE06's screening length, which HSE06's authors chose partly by its agreement with 13 solids' measured band gaps, and this crystal may have been among them."]}, "values": {"volume_Å3_per_atom": 25.57, "density_g_per_cm3": 4.11, "formation_energy_eV_per_atom": -0.487, "band_gap_eV": 0.6, "least_direct_gap_eV": 1.76, "magnetic_order": "none"}, "structure": {"cell": {"a": 4.54, "c": 7.161}, "sites": [["Mg", "1a", 0, 0, 0], ["Mg", "2d", "1/3", "2/3", 0.3659], ["Sb", "2d", "1/3", "2/3", 0.773]], "relaxed_in": "HSEsol", "starting_structure": "a measured one from the Crystallography Open Database", "before_relaxation": {"space_group": "P-3m1", "cell": {"a": 4.573, "c": 7.229}, "sites": [["Mg", "1a", 0, 0, 0], ["Mg", "2d", "1/3", "2/3", 0.37], ["Sb", "2d", "1/3", "2/3", 0.765]]}}, "measured": ["Measured at an unlisted temperature: a = 4.573 Å and c = 7.229 Å (Zeitschrift für Physikalische Chemie, Abteilung B: Chemie der Elementarprozesse, Aufbau der Materie 21, 138, 1933; COD 1539534). Cells that old were often given in kX units, and so may be 0.2% too short. The relaxed volume is 2.4% smaller. In the measured cell, the relaxed fractional coordinates put every atom within 0.06 Å of its measured place."], "notes_on_the_results": {"notes": ["Relaxed Mg₃Sb₂: space group P-3m1, 5 atoms in the primitive cell, 25.57 Å³ per atom, 4.11 g/cm³", "Neighbours: Mg1 has 6 Sb at 3.08 Å and 6 Mg at 3.71 Å. Mg2 has 4 Sb (3 at 2.80 and 1 at 2.92 Å) and 6 Mg (3 at 3.25 and 3 at 3.71 Å). Sb has 7 Mg (3 at 2.80, 1 at 2.92 and 3 at 3.08 Å).", "Formation energy: −0.487 eV per atom, from hcp Mg (space group P6_3/mmc) and rhombohedral Sb (space group R-3m).", "Magnetism: no moments.", "r²SCAN had relaxed the crystal to 26.18 Å³ per atom.", "Band gap (HSEsol): 0.60 eV, indirect, from Γ to a point near k = (0.42, 0, 0.32). The least direct gap is 1.76 eV, at Γ. On this structure r²SCAN's gap is 0.56 eV, from Γ to K, and its least direct gap is 1.76 eV. Here k is in the reciprocal axes of the conventional cell."]}, "run_times": {"this_calculation": ["r²SCAN single point, 4 runs (5 atoms): from 2 s (75 k-points) to 8 s (100 k-points, spin-polarised) on 4 vCPUs (AMD EPYC), summing to 17 s.", "r²SCAN relaxation (5 atoms, 196 k-points, 5 steps): 11 s on 4 vCPUs (AMD EPYC).", "HSEsol relaxation (5 atoms, 75 k-points, 4 steps): 67 s on 16 vCPUs (AMD EPYC).", "r²SCAN single point with band energies, 3 runs (5 atoms, 240 k-points): from 3 s (bands at 33 k-points) to 7 s (bands at 140 k-points) on 4 vCPUs (AMD EPYC), summing to 13 s.", "HSEsol single point with band energies (5 atoms, 144 k-points, bands at 2 k-points): 29 s on 16 vCPUs (AMD EPYC).", "Together these used 28 vCPU-minutes."]}}